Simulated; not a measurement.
{"formula": "Zr2ON2", "space_group": "P1", "property": "Bader charges", "method": {"name": "r²SCAN, with Bader's analysis of the density", "program": "our DFT code", "known_error": "In our tests on over 100 crystals, our DFT code's and VASP's mean charges of an element differed by 0.01 e in the median, and by about 0.3 e at most, in perchlorates, where our DFT code's match a calculation with all the electrons."}, "notes": ["Sites are numbered by element in the order of the structure's list, and are given only where an element's atoms differ by 0.05 e or more.", "A Bader charge is not an oxidation state: in a salt it's usually smaller, and in an alloy it also counts how the atoms share the space.", "Our own script averages the atoms' charges, and gives any maximum of the density on a bond between two like atoms of a non-metal or metalloid to those atoms.", "The remaining notes are on the crystal's structure and ground state.", "The gap in r²SCAN is typically 20 to 30% too narrow, by our tests."], "caution": "The crystal's structure or ground state is in some doubt; see the notes after the results.", "values": {"mean_charges_e": {"Zr": 2.46, "O": -1.41, "N": -1.76}, "charges_of_unlike_sites_e": {"Zr1": 2.46, "Zr2": 2.42, "Zr3": 2.48, "Zr4": 2.46, "Zr5": 2.47, "Zr6": 2.51, "Zr7": 2.42, "Zr8": 2.46, "Zr9": 2.46, "Zr10": 2.46, "Zr11": 2.42, "Zr12": 2.49, "Zr13": 2.44, "Zr14": 2.48, "Zr15": 2.44, "Zr16": 2.48}, "mean_basin_volumes_Å3": {"Zr": 10.9, "O": 13.3, "N": 15.0}}, "structure": {"cell": {"a": 8.772, "b": 8.79, "c": 8.79, "alpha": 109.54, "beta": 109.58, "gamma": 109.24}, "sites": [["Zr", "1a", 0, 0, 0], ["Zr", "1a", 0.0068, 0.5084, 0.5048], ["Zr", "1a", 0.0382, 0.2218, 0.7487], ["Zr", "1a", 0.2224, 0.6781, 0.959], ["Zr", "1a", 0.2477, 0.9625, 0.7192], ["Zr", "1a", 0.256, 0.4627, 0.2156], ["Zr", "1a", 0.2833, 0.2532, 0.4573], ["Zr", "1a", 0.4656, 0.7121, 0.6812], ["Zr", "1a", 0.5044, 0.4338, 0.9285], ["Zr", "1a", 0.5115, 0.9443, 0.4224], ["Zr", "1a", 0.5323, 0.2202, 0.2489], ["Zr", "1a", 0.7083, 0.185, 0.9609], ["Zr", "1a", 0.7449, 0.46, 0.706], ["Zr", "1a", 0.7537, 0.9701, 0.2119], ["Zr", "1a", 0.799, 0.7573, 0.4739], ["Zr", "1a", 0.9705, 0.7193, 0.1848], ["O", "1a", 0.2194, 0.7083, 0.2242], ["O", "1a", 0.2398, 0.1971, 0.6708], ["O", "1a", 0.4912, 0.9791, 0.6772], ["O", "1a", 0.5199, 0.6975, 0.4498], ["O", "1a", 0.7074, 0.6977, 0.1775], ["O", "1a", 0.7987, 0.2406, 0.2464], ["O", "1a", 0.9835, 0.2445, 0.9767], ["O", "1a", 0.9979, 0.7444, 0.9459], ["N", "1a", 0.0168, 0.9573, 0.7511], ["N", "1a", 0.0247, 0.9988, 0.2609], ["N", "1a", 0.0262, 0.7348, 0.4419], ["N", "1a", 0.2036, 0.4568, 0.4345], ["N", "1a", 0.267, 0.743, 0.7593], ["N", "1a", 0.285, 0.2324, 0.202], ["N", "1a", 0.3017, 0.4817, 0.9908], ["N", "1a", 0.4823, 0.2053, 0.9818], ["N", "1a", 0.4821, 0.9363, 0.1691], ["N", "1a", 0.5148, 0.1959, 0.4905], ["N", "1a", 0.523, 0.5135, 0.7274], ["N", "1a", 0.7228, 0.9309, 0.9422], ["N", "1a", 0.7367, 0.5029, 0.4732], ["N", "1a", 0.773, 0.4391, 0.959], ["N", "1a", 0.7863, 0.0122, 0.4854], ["N", "1a", 0.9814, 0.425, 0.7029]], "relaxed_in": "r²SCAN", "starting_structure": "a calculated one from the Materials Project"}, "ground_state": {"method": "r²SCAN", "program": "our DFT code", "energy_above_hull_meV_per_atom": 6, "magnetic_order": "none"}, "notes_on_the_results": {"notes": ["The remaining notes are on the crystal's structure and ground state.", "The crystal lies 6 meV per atom above another structure of this formula, one from the Materials Project in space group P1 too but with its atoms arranged differently."]}, "run_times": {"this_property": ["Our DFT code, r²SCAN single point with Bader charges (40 atoms, 96 k-points): 93 s on 16 vCPUs (Intel Xeon)."]}}